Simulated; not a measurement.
{"formula": "Ca5Al2Si3O14", "space_group": "C2/c", "property": "surface energy and band edges", "of": {"face": "(1 1 1)", "terminations": ["Ca (out of CaO2), with 2 O at 0.30 Å beneath it as cut", "2 O (out of CaO2), with 2 Si at 0.28 Å beneath it as cut"]}, "method": {"name": "r²SCAN on a slab", "program": "dft"}, "notes": ["The cut shares one plane's atoms unevenly between the two sides, and a face that ends in a whole plane can have very different values.", "The cut breaks 25.9 Ca–O (2.36 to 2.81 Å), 5.2 Al–O (1.87 to 1.95 Å) and 3.5 Si–O (1.78 to 1.82 Å) bonds per nm², besides 1.7 Ca–O (3.12 Å) contacts, for the two new faces together.", "The slab's two sides differ, so its energy and stress are their means, and any pair of numbers is in the order of the terminations.", "The slab is bare and stoichiometric. A learned potential (PET-OMat) chose its cut.", "The remaining notes are on the crystal's structure and ground state.", "The gap in r²SCAN is typically 20 to 30% too narrow, by our tests."], "caution": "Some of these results are doubtful; see the notes after them.", "values": {"mean_surface_energy_J_per_m2": null, "ionisation_energy_eV": null, "electron_affinity_eV": null}, "structure": {"cell": {"a": 9.044, "b": 5.173, "c": 21.584, "beta": 97.98}, "sites": [["Ca", "4e", 0, 0.1865, 0.25], ["Ca", "8f", 0.096, 0.2501, 0.5403], ["Ca", "8f", 0.2057, 0.2555, 0.861], ["Al", "8f", 0.0518, 0.245, 0.4018], ["Si", "4c", 0.25, 0.25, 0], ["Si", "8f", 0.1428, 0.2622, 0.684], ["O", "8f", 0.0371, 0.0357, 0.6477], ["O", "8f", 0.0626, 0.4652, 0.1605], ["O", "8f", 0.1035, 0.2243, 0.0487], ["O", "8f", 0.135, 0.4726, 0.9485], ["O", "8f", 0.1632, 0.2053, 0.7569], ["O", "8f", 0.1721, 0.0145, 0.4536], ["O", "8f", 0.2, 0.2547, 0.3453]], "relaxed_in": "r²SCAN", "starting_structure": "a calculated one from the Materials Cloud three-dimensional crystals database, as copied in the data set Massive Atomic Diversity", "slab": {"atoms": 240, "thickness_A": 21.6, "surface_cell": {"a": 5.21, "b": 22.19, "gamma": 90.1}}}, "ground_state": {"method": "r²SCAN", "program": "dft", "energy_above_hull_meV_per_atom": 57, "magnetic_order": "none"}, "notes_on_the_results": {"notes": ["As cut, the slab has an electric field inside, from a polar cut or from charge that passes between its sides, and it wasn't relaxed. Another termination of this face needn't have one. Such a field tilts a slab's levels, and makes its energy depend on its thickness. So its figures are unreliable, and none is given as a value."], "on_the_method": {"known_error": "None applies, since it gives no value."}}, "run_times": {"this_property": ["The learned potential PET-OMat, first guess at the structure, which DFT may not use (48 atoms): 11 s on 4 vCPUs (AMD EPYC).", "The learned potential PET-OMat, screening and relaxations of candidate slabs, 8 runs: from 9 s (at most 128 atoms) to 27 min (at most 200 atoms, 17 faces) on 16 vCPUs (AMD EPYC), summing to 50 min.", "r²SCAN single point, 17 runs: from 13 s (48 atoms, 24 k-points) to 12 min (240 atoms, 33 k-points, cell with vacuum) on 16 vCPUs (AMD EPYC), summing to 33 min.", "r²SCAN single point, 2 runs (240 atoms, 33 k-points, cell with vacuum): 10 min each on 32 vCPUs (AMD EPYC).", "r²SCAN relaxation in a fixed cell, 4 runs (cell with vacuum): from 64 s (144 atoms, 4 k-points, 6 steps) to 2.1 min (288 atoms, 2 k-points, 8 steps) on 16 vCPUs (AMD EPYC), summing to 6.5 min.", "r²SCAN single point with band energies, 2 runs (cell with vacuum): 4.4 min (240 atoms, 4 k-points, bands at 13 k-points) and 5.4 min (288 atoms, 3 k-points, bands at 10 k-points) on 16 vCPUs (AMD EPYC).", "r²SCAN single point with band energies, 2 runs (48 atoms, bands at 1 k-point): 16 s (15 k-points) and 17 s (16 k-points) on 4 vCPUs (AMD EPYC).", "HSE06 single point with band energies (48 atoms, 15 k-points, bands at 3 k-points): 36 s on 16 vCPUs (AMD EPYC).", "HSE06 single point, 2 runs (cell with vacuum): 4.4 min (144 atoms, 3 k-points) and 5.6 min (192 atoms, 2 k-points) on 16 vCPUs (AMD EPYC).", "Together these used 40 vCPU-hours.", "These runs were for 5 cuts of its faces together."]}}